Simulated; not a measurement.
{"material": "amorphous Ta₇₄Te₂₆ oxide", "family": "optical oxide films and glasses", "design": {"base": "Ta", "second": "Te", "second_percent": 26, "third": null, "third_percent": 0, "fourth": null, "fourth_percent": 0}, "nominal_atomic_percent": {"O": 70.33, "Ta": 21.96, "Te": 7.72}, "method": "One cell of this glass, which learned potentials quenched from the melt and DFT then relaxed. One cell's values scatter about the glass's. Springs kept the hot anions from pairing. So fast a quench leaves more disorder than a real glass has, and the composition may really crystallise or unmix. VASP then calculated the cells in r²SCAN+rVV10 at one k-point, without spin. A learned potential proposes how the ions follow a strain or a field, and directions in which it slides are pinned. That can leave one cell's modulus a fifth too high. The moduli are Voigt's averages, an upper bound. Neighbours are counted within 1.32 times the cation's usual distance to its three nearest anions, and their means are over the cations. The mean bond length averages each kind of bond's median. The formation energy is from the elements' crystals and molecules, with no correction. The electrons' responses are plain r²SCAN's. The spectrum is of independent electrons on a finer mesh, with the empty bands raised by HSE06's shift. Tauc's line is fitted where α is 30,000 to 200,000 per cm, and no gap is given where it ends well below the cells' lowest transitions. The index is at 633 nm, from ε∞ in a finite field, with that spectrum's dispersion.", "check_against_measurements": {"summary": "Against measurements on dense films and bulk glasses of oxides and oxynitrides, this method's mean error, and its root-mean-square error in a change, were: density 1% low and 5% (45 cases); Young's modulus 18% low and 21% (29 cases); index 1% high and 3% (34 cases); dielectric constant κ 3% low and 37% (76 cases); Tauc gap 13% low and 23% (31 cases, and 1 with no value). Over amorphous materials of all sorts, they were 1% high and 2% for 50 bond lengths, and 1% high and 13% for 53 coordination numbers. No formation energy or thermal conductivity was compared.", "properties": {"density": {"bar": "met", "least_change_taken_as_resolved": "12%"}, "Young's modulus": {"bar": "missed, with an error in a change of 21% (23% among films), against a bar of 11% and 64% for predicting no change", "least_change_taken_as_resolved": "26%"}, "refractive index": {"bar": "missed, with an error in a change of 4.1% among films, against a bar of 3.5% and 19% for predicting no change", "least_change_taken_as_resolved": "7%"}, "dielectric constant κ": {"bar": "missed, with an error in a change of 37% (45% among films), against a bar of 15% and 90% for predicting no change", "least_change_taken_as_resolved": "57%"}, "Tauc gap": {"bar": "missed, with an error in a change of 23%, against a bar of 9% and 39% for predicting no change", "least_change_taken_as_resolved": "26%"}, "mean bond length": {"bar": "missed, with an error in a change of 2.7% among films, against a bar of 2% and 22% for predicting no change", "least_change_taken_as_resolved": "4%"}, "mean coordination number": {"bar": "missed, with an error in a change of 13% (15% among films), against a bar of 10% and 69% for predicting no change", "least_change_taken_as_resolved": "17%"}}}, "atoms_in_the_cell": {"O": 71, "Ta": 22, "Te": 8}, "density_g_per_cm3": 6.89, "youngs_modulus_gpa": 71.94, "mean_coordination": 5.2, "mean_bond_length_angstrom": 1.944, "formation_energy_ev_per_atom": -2.558, "bulk_modulus_gpa": 43.149, "shear_modulus_gpa": 29.433, "failures": [], "structure_from_the_learned_potential": {"cubic_cell_side_angstrom": 11.448, "positions_angstrom": {"O": [[10.859, 6.233, 3.669], [5.945, 4.068, 4.673], [2.162, 7.218, 4.621], [0.942, 6.094, 9.562], [5.374, 11.104, 5.222], [4.655, 4.263, 1.29], [5.404, 2.394, 6.85], [3.726, 4.928, 5.729], [5.141, 8.062, 0.299], [6.008, 10.129, 10.354], [2.417, 2.218, 5.601], [1.846, 10.077, 5.603], [10.908, 8.594, 4.659], [5.436, 6.568, 2.689], [10.014, 5.478, 0.379], [5.885, 0.003, 7.856], [8.181, 1.576, 6.807], [2.588, 10.472, 0.615], [8.744, 10.306, 5.503], [9.351, 2.752, 9.082], [6.017, 6.098, 6.824], [9.303, 9.587, 2.721], [10.294, 7.376, 10.216], [6.704, 8.64, 6.766], [1.198, 0.597, 10.203], [9.55, 4.212, 2.54], [0.122, 2.562, 11.23], [10.541, 11.427, 8.574], [3.25, 6.682, 7.644], [4.446, 4.396, 8.299], [3.503, 3.22, 3.44], [9.327, 0.744, 10.837], [8.45, 7.563, 4.576], [5.167, 11.068, 1.324], [4.549, 7.586, 5.247], [5.54, 7.67, 9.025], [7.342, 3.98, 7.558], [0.945, 5.106, 0.658], [11.258, 7.89, 1.638], [3.301, 9.68, 9.816], [0.376, 2.397, 8.254], [9.559, 8.139, 7.485], [4.187, 9.469, 7.177], [9.832, 5.436, 8.103], [6.712, 5.85, 0.145], [8.52, 6.794, 2.071], [3.17, 6.66, 1.856], [8.928, 3.331, 0.319], [10.867, 2.749, 5.136], [4.997, 9.294, 3.195], [2.509, 3.509, 10.101], [1.795, 4.397, 7.502], [0.461, 8.792, 8.802], [0.073, 10.218, 11.393], [2.398, 1.914, 1.385], [9.192, 4.765, 5.406], [3.691, 5.93, 10.579], [3.916, 0.996, 10.561], [0.524, 10.333, 2.962], [7.284, 11.136, 3.32], [2.475, 8.836, 2.777], [7.072, 4.02, 2.148], [0.322, 0.842, 6.19], [9.279, 1.154, 2.089], [1.528, 8.165, 11.246], [0.637, 6.846, 6.908], [3.503, 0.388, 3.508], [0.406, 3.499, 2.705], [5.724, 1.721, 2.874], [1.728, 10.878, 8.128], [0.905, 4.617, 5.226]], "Ta": [[5.39, 4.372, 6.486], [5.381, 3.502, 2.954], [2.92, 5.094, 9.043], [0.867, 2.788, 6.414], [4.593, 6.083, 0.826], [9.795, 7.715, 3.138], [4.316, 10.699, 11.144], [10.706, 1.574, 9.572], [0.237, 6.724, 11.307], [4.095, 7.664, 3.394], [10.881, 7.004, 8.38], [8.142, 5.18, 1.149], [2.08, 5.886, 6.057], [1.424, 9.958, 9.879], [2.253, 1.92, 11.018], [5.341, 11.199, 3.259], [10.552, 4.401, 4.151], [8.394, 8.604, 6.096], [1.239, 9.002, 4.301], [4.955, 7.702, 7.119], [1.066, 9.502, 1.337], [11.012, 3.878, 1.09]], "Te": [[0.177, 10.67, 7.065], [8.199, 1.58, 0.612], [6.799, 1.775, 8.017], [9.127, 11.212, 3.686], [9.21, 3.761, 7.22], [6.518, 8.279, 10.487], [2.257, 1.825, 3.468], [4.317, 11.297, 6.761]]}}, "structure_relaxed_by_dft": {"cubic_cell_side_angstrom": 11.394, "positions_angstrom": {"O": [[10.819, 6.237, 3.649], [5.923, 4.033, 4.652], [2.152, 7.191, 4.562], [0.94, 6.062, 9.517], [5.37, 11.066, 5.23], [4.6, 4.226, 1.232], [5.382, 2.341, 6.832], [3.712, 4.887, 5.701], [5.126, 8.039, 0.304], [6.07, 10.045, 10.325], [2.43, 2.19, 5.586], [1.857, 10.043, 5.567], [10.835, 8.591, 4.646], [5.387, 6.471, 2.694], [9.974, 5.439, 0.348], [5.74, 11.379, 7.908], [8.087, 1.426, 6.84], [2.589, 10.443, 0.541], [8.674, 10.291, 5.457], [9.3, 2.761, 9.061], [5.991, 6.056, 6.809], [9.253, 9.582, 2.707], [10.237, 7.355, 10.181], [6.669, 8.609, 6.75], [1.237, 0.593, 10.119], [9.502, 4.234, 2.519], [0.129, 2.505, 11.187], [10.509, 11.348, 8.556], [3.215, 6.644, 7.615], [4.411, 4.351, 8.26], [3.443, 3.231, 3.42], [9.247, 0.73, 10.773], [8.387, 7.534, 4.534], [5.153, 11.007, 1.323], [4.515, 7.534, 5.239], [5.524, 7.618, 9.018], [7.299, 3.936, 7.525], [0.95, 5.072, 0.672], [11.196, 7.868, 1.615], [3.342, 9.624, 9.73], [0.367, 2.384, 8.222], [9.52, 8.115, 7.452], [4.139, 9.416, 7.115], [9.75, 5.416, 8.099], [6.665, 5.845, 0.103], [8.467, 6.788, 2.017], [3.122, 6.639, 1.835], [8.876, 3.291, 0.319], [10.797, 2.744, 5.119], [5.012, 9.244, 3.203], [2.485, 3.492, 10.063], [1.763, 4.38, 7.457], [0.479, 8.738, 8.75], [0.076, 10.19, 11.309], [2.414, 1.874, 1.4], [9.155, 4.793, 5.41], [3.659, 5.931, 10.509], [3.979, 1.01, 10.495], [0.523, 10.316, 2.938], [7.279, 11.147, 3.294], [2.477, 8.825, 2.738], [7.024, 4.01, 2.116], [0.289, 0.837, 6.162], [9.277, 1.163, 2.056], [1.542, 8.139, 11.185], [0.619, 6.811, 6.852], [3.487, 0.386, 3.508], [0.398, 3.435, 2.704], [5.664, 1.728, 2.844], [1.725, 10.82, 8.053], [0.909, 4.588, 5.185]], "Ta": [[5.375, 4.317, 6.475], [5.321, 3.514, 2.93], [2.875, 5.074, 8.997], [0.871, 2.774, 6.38], [4.549, 6.063, 0.806], [9.738, 7.694, 3.115], [4.363, 10.635, 11.062], [10.657, 1.568, 9.548], [0.239, 6.695, 11.275], [4.07, 7.631, 3.386], [10.839, 6.998, 8.346], [8.103, 5.158, 1.115], [2.091, 5.87, 6.011], [1.469, 9.917, 9.819], [2.303, 1.887, 10.97], [5.332, 11.162, 3.262], [10.497, 4.395, 4.155], [8.356, 8.582, 6.058], [1.231, 8.976, 4.271], [4.951, 7.664, 7.113], [1.066, 9.479, 1.311], [10.963, 3.836, 1.089]], "Te": [[0.151, 10.621, 7.033], [8.146, 1.55, 0.623], [6.736, 1.702, 8.032], [9.111, 11.194, 3.685], [9.163, 3.769, 7.238], [6.537, 8.189, 10.464], [2.228, 1.807, 3.448], [4.248, 11.242, 6.721]]}}, "run_times": ["melt and quench on the learned potential PET-MAD-S 1.6 (with VASP's single points, to correct its pressure), 6 runs (98 to 101 atoms): 3,628 to 9,030 s each on 4 vCPUs (AMD EPYC, Intel Xeon).", "r²SCAN+rVV10 relaxation in VASP, 6 runs (98 to 101 atoms): 357 to 1,441 s each on 16 vCPUs (AMD EPYC, Intel Xeon).", "r²SCAN response to a field in VASP, 4 runs (98 to 101 atoms): 1,184 to 3,323 s each on 16 vCPUs (AMD EPYC, Intel Xeon).", "r²SCAN response to a field in VASP (again, by damped steps, as the Born charges had missed their sum rule), 2 runs (101 atoms): 3,050 to 3,966 s each on 16 vCPUs (AMD EPYC).", "r²SCAN+rVV10 force constants in VASP, 4 runs (98 to 101 atoms): 682 to 1,077 s each on 16 vCPUs (AMD EPYC).", "r²SCAN+rVV10 elastic constants in VASP, 6 runs (98 to 101 atoms): 624 to 1,270 s each on 16 vCPUs (AMD EPYC, Intel Xeon).", "HSE06 levels in VASP, 4 runs (98 to 101 atoms): 250 to 319 s each on 16 vCPUs (AMD EPYC, Intel Xeon).", "r²SCAN optical spectrum in VASP, 4 runs (98 to 101 atoms): 467 to 889 s each on 16 vCPUs (AMD EPYC, Intel Xeon)."]}